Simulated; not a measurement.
{"formula": "Mn3Fe2Ge3O12", "space_group": "Ia-3d", "property": "refractive index and optical absorption", "method": {"name": "r²SCAN+U by independent particles, moved to HSE06's gap, without excitons, local fields, phonons or spin–orbit coupling", "program": "dft", "known_error": "We have no test on magnets, and in our tests on 54 other crystals with direct gaps over 1.2 eV, it missed the refractive index measured below the gap by 3% on average."}, "notes": ["In a magnet one shift for all transitions is crude, and those within an ion's own shell, which colour many such crystals, are missing.", "The onsets share the error of HSE06's gap. In our tests on 44 magnetic insulators of 3d metals, HSE06 missed the measured gap, mostly an edge of absorption, by 0.7 eV on average, and was usually too wide.", "The remaining notes are on the crystal's structure and ground state.", "In our tests on oxides, the gap in r²SCAN with a U missed measured ones by 0.5 eV on average, and was about as often too wide as too narrow.", "r²SCAN+U can choose the wrong magnetic order, or give one to a crystal that really has none."], "values": {"refractive_index_at_long_wavelengths": 1.99, "electronic_permittivity": 3.95, "refractive_index_at_589_nm": 2.05, "abbe_number": 19, "onset_of_direct_absorption_at_1_per_μm_eV": 3.4, "onset_above_band_gap_eV": 0.15, "onset_of_direct_absorption_at_10_per_μm_eV": 3.53, "direct_absorption_at_589_nm_per_μm": 0, "efficiency_of_an_ideal_solar_cell_0.5_μm_thick_by_direct_absorption_percent": 1.8}, "measured": ["Measured: refractive index 2.044 (at 589 nm)."], "structure": {"cell": {"a": 12.104}, "sites": [["Mn", "24c", 0.125, 0, 0.25], ["Fe", "16a", 0, 0, 0], ["Ge", "24d", 0.375, 0, 0.25], ["O", "96h", 0.0304, 0.0544, 0.6539]], "relaxed_in": "r²SCAN+U (U = 1.7 eV on Mn and 2.5 eV on Fe)", "starting_structure": "a measured one from the Crystallography Open Database"}, "ground_state": {"method": "r²SCAN+U", "program": "dft", "energy_above_hull_meV_per_atom": 16, "magnetic_order": "ferrimagnetic"}, "notes_on_the_results": {"notes": ["Every transition is moved up by 0.94 eV, which makes the least direct gap 3.26 eV, as in HSE06. That is also its band gap, to within 0.02 eV.", "The transition across r²SCAN+U's least direct gap, at Γ, is weak: its Kane energy 2|p|²/m is 0.06 eV, as a mean over polarisations. That is summed over the 6 transitions within about 0.03 eV of the lowest. The first transition at that point whose mean Kane energy is 1 eV or more lies 0.99 eV higher.", "Up to 10 eV, the mean ε₂, smoothed by 0.1 eV, has peaks of 1.5 at 3.7 eV, 1.2 at 4.4 eV and 3.5 at 7.9 eV."]}, "run_times": {"this_property": ["HSE06 single point with band energies (80 atoms, 2×2×2 k-mesh, bands at 1 k-point, spin-polarised): 77 s on 32 vCPUs (AMD EPYC).", "r²SCAN+U single point with independent-particle optics (80 atoms, 4×4×4 k-mesh, 697 bands, k·p interpolation between the k-points, spin-polarised): 3.8 min on 16 vCPUs (AMD EPYC).", "r²SCAN+U single point with independent-particle optics (80 atoms, 4×4×4 k-mesh, 1 k-point for the optics, 206 empty bands, spin-polarised): 2.9 min on 16 vCPUs (AMD EPYC).", "Together these used 2.5 vCPU-hours."]}}